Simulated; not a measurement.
{"formula": "Mn2CoSn", "space_group": "Imm2", "property": "surface energy and work function", "of": {"face": "(0 0 1)", "terminations": ["MnSn, with Co at 1.98 Å beneath it as cut", "Mn, with Co at 0.12 Å beneath it as cut"]}, "method": {"name": "r²SCAN on a slab", "program": "dft", "known_error": "In our r²SCAN tests on four faces of Fe and Ni, work functions were 0.25 to 1.0 eV too low, and Fe's mean surface energy matched measurement; other magnets' are untested."}, "notes": ["The slab was started in the crystal's magnetic order, and no other was tried at the face.", "The surface stress is rough: in our test on one face of a metal, it went from 0.8 to 1.9 N/m with the mesh and the thickness.", "The moments are sizes, for each element's outermost atoms, however deep those lie. Each is within a sphere whose radius is about 0.4 of its atom's shortest bond, so a change in that bond at the face changes the value by that alone.", "The cut breaks 13.6 Co–Sn (2.73 Å), 13.6 Mn–Co (2.99 Å), 13.6 Mn–Mn (2.68 Å) and 13.6 Mn–Sn (2.86 Å) bonds per nm², for the two new faces together.", "The slab's two sides differ, so its energy and stress are their means, and any pair of numbers is in the order of the terminations.", "The slab is bare and stoichiometric. A learned potential (PET-OMat) chose its cut and starting positions, from which r²SCAN relaxed it, with its middle held. A reconstruction may have been missed, and no other thickness was tried.", "The values leave out spin–orbit coupling.", "The remaining notes are on the crystal's structure and ground state.", "r²SCAN puts the magnetic metals Cr, Fe and Co too low in energy beside many of their compounds, so one that has been made can seem unstable, most of all where that element is among its competing phases.", "r²SCAN can give a metal moments that are too large, or that the real one lacks, and can choose the wrong order.", "r²SCAN's large moments on Mn made several metals' volumes over 5% too large in our tests."], "caution": "The crystal's structure or ground state is in some doubt; see the notes after the results.", "structure": {"cell": {"a": 3.534, "b": 4.172, "c": 8.183}, "sites": [["Mn", "2a", 0, 0, 0], ["Mn", "2b", 0, 0.5, 0.2531], ["Co", "2a", 0, 0, 0.5149], ["Sn", "2b", 0, 0.5, 0.7606]], "relaxed_in": "r²SCAN", "starting_structure": "a calculated one from the Materials Project", "slab": {"atoms": 16, "thickness_A": 16.4, "surface_cell": {"a": 3.53, "b": 4.17, "gamma": 90.0}}}, "values": {"mean_surface_energy_J_per_m2": 1.31, "work_function_eV": [4.34, 4.33], "mean_tensile_surface_stress_averaged_over_directions_N_per_m": 1.2, "outer_atoms_move_out_from_slab_middle_A": [{"Sn": 0.11, "Mn": -0.02}, {"Mn": 0.13}], "moment_within_spheres_of_topmost_atoms_μB": [{"Mn": 3.89, "Co": 1.87}, {"Mn": 4.21, "Co": 1.88}], "their_moment_within_spheres_in_the_crystal_μB": [{"Mn": 3.59, "Co": 1.81}, {"Mn": 3.71, "Co": 1.81}]}, "ground_state": {"method": "r²SCAN", "program": "dft", "energy_above_hull_meV_per_atom": 76, "magnetic_order": "antiferromagnetic"}, "notes_on_the_results": {"notes": ["The remaining notes are on the crystal's structure and ground state.", "The crystal's relaxation began in space group F-43m with 4 atoms in the primitive cell, and didn't keep that symmetry.", "Against the structure on which the magnetic orders were first compared, the lowest one's relaxation strains the crystal by up to 26.3% and shifts atoms by up to 0.05 Å."]}, "run_times": {"this_property": ["The learned potential PET-OMat, first guess at the structure, which DFT may not use (8 atoms): 11 s on 4 vCPUs (AMD EPYC).", "The learned potential PET-OMat, screening and relaxations of candidate slabs, 3 runs (at most 96 atoms): from 74 s (1 face) to 3.1 min (13 faces) on 16 vCPUs (AMD EPYC), summing to 6.3 min.", "r²SCAN relaxation in a fixed cell, 4 runs (spin-polarised, cell with vacuum): from 6.1 min (16 atoms, 99 k-points, 5 steps) to 47 min (48 atoms, 28 k-points, 7 steps) on 16 vCPUs, summing to 1.8 h.", "r²SCAN single point (48 atoms, 60 k-points, spin-polarised, cell with vacuum): 13 min on 32 vCPUs (AMD EPYC).", "r²SCAN single point, 6 runs (spin-polarised): from 63 s (8 atoms, 1,664 k-points) to 22 min (32 atoms, 96 k-points, cell with vacuum) on 16 vCPUs, summing to 42 min.", "Together these used 49 vCPU-hours.", "These runs were for 4 cuts of its faces together."]}}